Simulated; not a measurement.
{"material": "amorphous SiO₂/largely crystalline HfO₂ with an oxide layer of 75% Ti and 25% Tc", "family": "dipole layers between amorphous silica and largely crystalline hafnia", "design": {"dopant": "Tc", "codopant": "Ti", "share": 75}, "added_cations_1e14_per_cm2": {"Tc": 1.81, "Ti": 5.44}, "method": "Learned potentials made this structure. NEP89 quenched the two films, and PET-MAD relaxed them, and then, with every mass set to 25 u, melted the middle of the stack at 5000 K, held it at 3200 K for 4.5 ps, cooled it to 1400 K in 9 ps and then to 100 K, and relaxed it. r²SCAN at 500 eV (PAW, Γ point, dipole correction) then relaxed it for up to 12 steps, towards 0.12 eV/Å. Atoms tagged 0 stayed where the potentials put them, and those tagged 2 moved as one body. The undoped stacks' and crystalline oxides' values were calculated beforehand in the DFT code, with the same PAW files. A threshold shift is the vacuum step of a blank, which is the same stack with a layer of HfO₂, less this stack's. In trials with Tc alone, no chain of bonds joined the silica to the hafnia in 8 of 11 cells. The shift of such a cell is that of two separate faces with the oxide between them, and not of a bonded gate stack.", "check_against_measurements": "This method missed its check: for six elements, differences between mean shifts were 0.32 V off, where 0.25 was allowed and predicting no change gives 0.44. That supports a large change's direction, and not its size. The other quantities are unchecked. No measured shift was compared for Tc. Measured with Ti alone, in other stacks: about +0.25 V for 1 nm of its oxide (Maeng et al., Applied Physics Letters 96, 082905, 2010).", "limits": "There is no silicon channel, gate metal or fixed charge, and the layer was put at the interface by hand. The potentials have no explicit long-range electrostatics. PET-MAD's energies favour large dipoles more than r²SCAN's do, so it probably exaggerates differences between layers. The slab's free faces can set its gap. The melt's height is fixed by an assumed volume for each oxide, which the added thickness mostly repeats.", "note": "This is one small glass. Its step scatters from glass to glass by 0.6 to 1.2 V, depending on the layer, so only the mean of many is a prediction. A state's shares are as the DFT code divides it among the atoms, and another division would give other shares.", "zero_of_the_shifts": "The blank only adds HfO₂ to HfO₂, which should shift nothing, yet its vacuum step lies 0.26 ± 0.05 V from that of the stack with no layer, for an unknown cause. So the zero of these shifts is unsure by about that much, and those from the blank were mostly more negative than the measured ones.", "threshold_shift_of_all_cells_V": {"mean": -0.349, "standard_error": 0.079, "cells": 114, "mean_from_the_stack_with_no_layer": -0.101}, "r2SCAN": {"vacuum_step_hafnia_less_silica_eV": -0.599, "slab_gap_eV": 1.253, "highest_filled_state_shares": {"O": 0.95, "Si": 0.0, "Hf": 0.05, "Ti": 0.0, "Tc": 0.0}, "lowest_empty_state_shares": {"O": 0.44, "Si": 0.01, "Hf": 0.0, "Ti": 0.05, "Tc": 0.5}, "threshold_shift_V": -1.081, "largest_force_left_eV_per_angstrom": 0.095, "dopants": {"Tc": {"effective_coordination_number": 4.03, "oxygen_bond_angstrom": 1.745, "share_of_its_oxygens_on_Si": 0.11, "share_of_its_oxygens_on_Hf": 0.22}, "Ti": {"effective_coordination_number": 4.1, "oxygen_bond_angstrom": 1.839, "share_of_its_oxygens_on_Si": 0.3, "share_of_its_oxygens_on_Hf": 0.43}}, "Si_O_Si_bridges": 44, "oxygens_on_one_Si": 8, "O_O_bonds": 0}, "structure_from_the_learned_potentials": {"cell_angstrom": [10.5, 10.5, 30.0], "elements": "O O Si O O Si O Si Si O O O Si O O O O O O O O O O Si O O O O O Si Si O Si Si O O O O Si O O O O Si Si O Si Si Si O O Si Si O Si O O O Si O O O Si O Si O O Si O O O Si O O Hf O O O Hf O Hf O O O O O O Hf O O Hf O O O O O Hf O Hf O Hf O Hf O Hf Hf O Hf Hf Hf O Hf O O Hf O O Hf O Hf O Hf O O O O O O O O Hf Hf O Hf O O O O Hf O Hf O O O O O O Ti Tc O O O O O Ti O O O O O Ti Ti O O Tc O Ti O Ti O O", "tags": "101110010000011110111100011001100101111000100010100000101101001000011010121221211211122112111121122211222212222121212122112212211112111222211212111111111111111111111111111", "positions_angstrom": [[7.112, 6.439, 10.961], [4.267, 9.809, 8.843], [1.565, 0.317, 12.12], [7.971, 0.337, 13.053], [0.469, 3.042, 14.383], [1.011, 0.326, 6.795], [6.202, 9.382, 6.922], [6.757, 0.114, 11.995], [4.406, 6.244, 7.264], [1.91, 1.123, 5.694], [3.037, 5.492, 7.655], [6.726, 3.792, 5.235], [10.164, 8.204, 6.683], [0.909, 6.114, 10.124], [10.498, 0.03, 12.346], [2.317, 9.655, 13.102], [8.291, 3.45, 11.591], [7.624, 4.59, 7.653], [2.172, 0.114, 10.627], [5.049, 7.711, 10.241], [2.014, 1.753, 12.658], [2.549, 8.194, 9.822], [8.337, 10.475, 7.913], [10.288, 6.881, 9.224], [7.386, 8.302, 8.961], [1.896, 3.838, 9.394], [8.95, 8.463, 12.895], [5.408, 3.419, 7.516], [9.9, 5.67, 8.218], [2.131, 7.955, 13.178], [9.723, 7.305, 12.109], [10.489, 1.35, 7.501], [3.357, 1.663, 6.221], [1.878, 4.918, 10.588], [8.288, 2.269, 6.581], [1.454, 4.236, 12.002], [3.329, 5.671, 10.619], [2.33, 7.466, 14.681], [6.65, 7.883, 10.356], [9.252, 4.658, 5.731], [2.946, 2.609, 7.502], [0.332, 9.541, 6.07], [6.857, 9.152, 11.335], [2.288, 4.052, 7.83], [7.985, 3.82, 6.262], [8.599, 2.178, 9.217], [7.598, 2.6, 10.413], [4.647, 9.438, 7.302], [2.696, 9.751, 9.337], [0.233, 6.815, 6.048], [1.908, 10.267, 8.02], [6.268, 4.406, 8.506], [8.918, 1.454, 7.819], [4.84, 5.424, 5.898], [1.653, 3.231, 13.298], [10.433, 8.205, 8.297], [3.416, 7.585, 12.274], [6.474, 3.706, 9.92], [7.622, 9.087, 7.576], [9.46, 7.474, 10.507], [4.16, 0.255, 6.448], [5.475, 5.844, 8.473], [9.301, 9.968, 13.35], [4.175, 7.852, 7.054], [10.364, 5.351, 6.686], [8.543, 8.26, 6.523], [1.026, 4.237, 6.829], [3.594, 7.266, 10.687], [6.429, 4.937, 13.409], [4.233, 2.712, 5.304], [6.839, 1.266, 10.872], [5.255, 3.833, 5.92], [8.512, 6.09, 19.037], [6.718, 0.844, 24.705], [7.095, 2.642, 20.645], [6.721, 4.344, 24.715], [1.467, 0.842, 24.706], [0.393, 4.376, 21.003], [2.763, 9.585, 24.337], [3.194, 2.666, 19.196], [7.115, 6.152, 20.585], [9.488, 2.592, 22.946], [0.038, 9.607, 19.126], [0.455, 6.187, 19.093], [5.71, 5.987, 19.147], [9.16, 7.844, 24.758], [6.766, 6.091, 22.753], [4.361, 4.306, 19.634], [8.179, 8.088, 20.362], [6.763, 9.594, 22.748], [1.773, 6.141, 20.612], [9.504, 8.139, 17.402], [9.854, 0.933, 17.18], [5.68, 7.786, 21.078], [6.767, 2.601, 22.751], [8.165, 4.398, 20.842], [9.594, 0.996, 19.367], [1.515, 6.088, 22.753], [2.765, 2.588, 24.339], [6.719, 7.845, 24.707], [6.87, 9.61, 20.634], [4.553, 5.536, 15.029], [8.014, 9.591, 24.332], [4.235, 9.587, 22.946], [0.101, 0.842, 23.232], [8.015, 2.59, 24.336], [7.654, 10.464, 18.524], [8.015, 6.091, 24.338], [2.764, 6.086, 24.341], [0.1, 7.841, 23.233], [3.908, 7.838, 24.764], [4.307, 0.955, 19.575], [3.913, 4.337, 24.765], [1.495, 9.637, 16.429], [5.349, 7.839, 23.236], [0.393, 7.846, 21.046], [4.238, 6.089, 22.953], [0.218, 2.615, 16.356], [1.467, 7.838, 24.709], [0.104, 4.342, 23.236], [0.45, 2.538, 19.142], [1.59, 9.646, 20.528], [9.16, 0.839, 24.757], [9.486, 9.592, 22.94], [2.74, 10.3, 18.706], [3.908, 0.833, 24.759], [1.518, 2.598, 22.752], [5.661, 2.618, 19.246], [5.624, 0.843, 21.138], [8.142, 0.774, 20.821], [4.439, 7.614, 19.19], [5.354, 4.341, 23.24], [3.722, 0.339, 15.219], [1.764, 2.619, 20.671], [2.878, 8.024, 20.442], [4.24, 2.591, 22.952], [1.513, 9.589, 22.75], [9.163, 4.339, 24.759], [5.349, 0.839, 23.234], [2.859, 0.811, 20.992], [9.661, 4.362, 19.254], [1.47, 4.341, 24.714], [4.814, 0.797, 17.43], [9.488, 6.091, 22.949], [4.894, 8.413, 14.474], [9.195, 5.886, 12.664], [5.663, 4.363, 21.161], [7.66, 5.117, 12.106], [6.528, 0.298, 17.181], [5.351, 9.538, 19.244], [7.24, 1.539, 16.328], [6.607, 9.465, 16.179], [9.712, 9.945, 14.899], [3.196, 5.91, 19.111], [4.208, 9.931, 13.855], [2.929, 3.812, 14.139], [5.402, 2.762, 14.792], [8.431, 2.67, 19.083], [5.339, 0.288, 12.754], [2.022, 1.937, 16.742], [3.994, 7.199, 15.499], [2.776, 0.346, 16.895], [4.141, 7.733, 17.183], [0.336, 0.863, 21.073], [4.81, 4.028, 13.893], [4.641, 3.517, 12.295], [10.223, 9.64, 16.669], [0.785, 7.512, 12.488], [9.697, 7.592, 19.176], [2.915, 4.356, 21.054], [10.047, 4.143, 17.244]]}, "structure_after_r2SCAN": {"cell_angstrom": [10.5, 10.5, 30.0], "elements": "O O Si O O Si O Si Si O O O Si O O O O O O O O O O Si O O O O O Si Si O Si Si O O O O Si O O O O Si Si O Si Si Si O O Si Si O Si O O O Si O O O Si O Si O O Si O O O Si O O Hf O O O Hf O Hf O O O O O O Hf O O Hf O O O O O Hf O Hf O Hf O Hf O Hf Hf O Hf Hf Hf O Hf O O Hf O O Hf O Hf O Hf O O O O O O O O Hf Hf O Hf O O O O Hf O Hf O O O O O O Ti Tc O O O O O Ti O O O O O Ti Ti O O Tc O Ti O Ti O O", "tags": "101110010000011110111100011001100101111000100010100000101101001000011010121221211211122112111121122211222212222121212122112212211112111222211212111111111111111111111111111", "positions_angstrom": [[7.173, 6.45, 10.989], [4.267, 9.809, 8.843], [1.69, 0.504, 12.094], [8.072, 0.431, 13.007], [0.721, 3.324, 14.405], [1.011, 0.326, 6.795], [6.202, 9.382, 6.922], [6.887, 0.135, 11.948], [4.406, 6.244, 7.264], [1.91, 1.123, 5.694], [3.037, 5.492, 7.655], [6.726, 3.792, 5.235], [10.164, 8.204, 6.683], [0.966, 6.156, 10.058], [10.606, 0.256, 12.222], [2.381, 9.807, 13.058], [8.305, 3.531, 11.584], [7.624, 4.59, 7.653], [2.284, 0.278, 10.595], [5.124, 7.784, 10.251], [2.182, 1.911, 12.672], [2.566, 8.288, 9.892], [8.337, 10.475, 7.913], [10.288, 6.881, 9.224], [7.386, 8.302, 8.961], [1.975, 3.875, 9.41], [9.218, 8.63, 12.937], [5.408, 3.419, 7.516], [9.9, 5.67, 8.218], [2.25, 8.123, 13.184], [9.872, 7.405, 12.149], [10.489, 1.35, 7.501], [3.357, 1.663, 6.221], [1.956, 5.003, 10.561], [8.288, 2.269, 6.581], [1.542, 4.351, 11.974], [3.378, 5.797, 10.642], [2.642, 7.789, 14.693], [6.726, 7.898, 10.386], [9.252, 4.658, 5.731], [2.946, 2.609, 7.502], [0.332, 9.541, 6.07], [7.04, 9.148, 11.354], [2.288, 4.052, 7.83], [7.985, 3.82, 6.262], [8.599, 2.178, 9.217], [7.624, 2.652, 10.415], [4.647, 9.438, 7.302], [2.714, 9.824, 9.35], [0.233, 6.815, 6.048], [1.908, 10.267, 8.02], [6.268, 4.406, 8.506], [8.918, 1.454, 7.819], [4.84, 5.424, 5.898], [1.849, 3.409, 13.278], [10.433, 8.205, 8.297], [3.563, 7.781, 12.29], [6.469, 3.694, 9.9], [7.622, 9.087, 7.576], [9.547, 7.519, 10.546], [4.16, 0.255, 6.448], [5.475, 5.844, 8.473], [9.479, 10.187, 13.295], [4.175, 7.852, 7.054], [10.364, 5.351, 6.686], [8.543, 8.26, 6.523], [1.026, 4.237, 6.829], [3.663, 7.382, 10.71], [6.691, 5.166, 13.63], [4.233, 2.712, 5.304], [6.912, 1.284, 10.834], [5.255, 3.833, 5.92], [8.93, 6.801, 18.825], [7.161, 1.574, 24.439], [7.527, 3.362, 20.39], [7.164, 5.074, 24.449], [1.91, 1.572, 24.44], [0.828, 5.045, 20.705], [3.206, 10.315, 24.071], [3.623, 3.385, 18.911], [7.531, 6.856, 20.344], [9.931, 3.322, 22.68], [0.475, 10.292, 18.892], [0.884, 6.905, 18.858], [6.129, 6.731, 18.891], [9.603, 8.574, 24.492], [7.209, 6.821, 22.488], [4.798, 5.029, 19.359], [8.622, 8.77, 20.218], [7.206, 10.324, 22.482], [2.211, 6.839, 20.361], [9.831, 8.767, 17.261], [10.222, 1.561, 16.986], [6.095, 8.541, 20.799], [7.21, 3.331, 22.486], [8.586, 5.109, 20.591], [10.001, 1.668, 19.147], [1.958, 6.818, 22.488], [3.208, 3.318, 24.073], [7.162, 8.575, 24.441], [7.343, 10.334, 20.384], [4.757, 5.66, 15.208], [8.458, 10.321, 24.066], [4.678, 10.317, 22.68], [0.544, 1.572, 22.966], [8.458, 3.32, 24.07], [8.167, 11.01, 18.356], [8.458, 6.821, 24.073], [3.207, 6.816, 24.075], [0.543, 8.571, 22.967], [4.351, 8.568, 24.498], [4.731, 1.692, 19.284], [4.356, 5.066, 24.5], [1.83, 10.076, 16.301], [5.792, 8.568, 22.97], [0.82, 8.558, 20.789], [4.68, 6.819, 22.687], [0.738, 3.195, 16.434], [1.91, 8.568, 24.443], [0.547, 5.072, 22.97], [0.939, 3.162, 18.757], [2.042, 10.348, 20.291], [9.603, 1.569, 24.491], [9.93, 10.322, 22.674], [3.245, 10.804, 18.526], [4.351, 1.563, 24.493], [1.96, 3.328, 22.486], [6.099, 3.334, 18.977], [6.042, 1.536, 20.84], [8.577, 1.501, 20.618], [4.849, 8.341, 19.001], [5.797, 5.071, 22.974], [4.136, 0.348, 15.059], [2.189, 3.331, 20.384], [3.313, 8.701, 20.283], [4.683, 3.321, 22.686], [1.956, 10.319, 22.484], [9.606, 5.069, 24.494], [5.792, 1.569, 22.968], [3.291, 1.542, 20.698], [10.073, 5.103, 18.984], [1.914, 5.071, 24.448], [5.218, 1.395, 17.16], [9.931, 6.821, 22.684], [5.298, 8.41, 14.318], [9.313, 6.0, 12.703], [6.095, 5.094, 20.885], [7.776, 5.208, 12.2], [6.89, 0.691, 17.062], [5.884, 10.246, 18.886], [7.654, 1.834, 16.113], [6.889, 9.791, 16.159], [9.977, 10.338, 14.795], [3.62, 6.639, 18.858], [4.391, 9.847, 13.708], [3.151, 4.061, 14.032], [5.557, 2.93, 14.833], [8.893, 3.363, 18.858], [5.418, 0.28, 12.601], [2.567, 2.335, 16.489], [4.32, 7.455, 15.487], [3.206, 0.714, 16.678], [4.506, 8.369, 16.979], [0.779, 1.599, 20.802], [5.033, 4.25, 13.976], [5.018, 3.808, 12.342], [10.577, 10.231, 16.553], [0.961, 7.514, 12.511], [10.124, 8.302, 19.031], [3.356, 5.063, 20.775], [10.508, 4.863, 17.028]]}, "run_times": ["melt and quench of 2 cells with the learned potential PET-MAD, 64 runs (171 atoms): 2,274 to 5,690 s each on 4 vCPUs (AMD EPYC, Intel Xeon).", "r²SCAN relaxation, 128 runs (171 atoms): 137 to 883 s each on 16 vCPUs (AMD EPYC, Intel Xeon).", "HSE06 single point, 3 runs (171 atoms): 1,009 to 1,162 s each on 16 vCPUs (AMD EPYC)."]}